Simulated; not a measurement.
{"formula": "Er2S3", "space_group": "P2_1/m", "property": "the gap and the moments in a hybrid functional", "method": {"name": "a hybrid functional, starting from the crystal as relaxed in r²SCAN", "program": "dft", "settings": {"hybrid": "PBE0"}, "run_in": "PBE0", "as_run": ["The DFT code calculated the crystal as relaxed in r²SCAN, with no atom moved, in PBE0, which has 25% exact exchange at every range, with the rest of exchange and correlation from PBE."], "in_general": "Bands and any moments are made self-consistent in the hybrid from the ground state's magnetic order, with atoms held and without spin–orbit coupling. The less a crystal screens, the more exact exchange it needs. In our tests against 125 nonmagnetic solids' measured gaps, HSE06 was mostly nearer where PBE0 gave under 5 eV, which averaged 0.5 too wide. PBE0 was nearer above. Beyond 6.5 eV both fell short. The DFT code gives the levels and the moments, and our own scripts find the band edges among them.", "caveats": ["The 4f electrons of Er are held in the core, so these bands lack their levels, some of which may really lie inside a gap.", "Our PAW files hold the 4f electrons of Er in the core, as those of a trivalent ion, so its 4f moments and levels are left out unless a method treats that shell by name."]}, "notes": ["The DFT code calculated the crystal as relaxed in r²SCAN, with no atom moved, in PBE0, which has 25% exact exchange at every range, with the rest of exchange and correlation from PBE.", "The 4f electrons of Er are held in the core, so these bands lack their levels, some of which may really lie inside a gap."], "structure": {"cell": {"a": 10.077, "b": 3.975, "c": 17.489, "beta": 98.64}, "sites": [["Er", "2e", 0.0131, 0.25, 0.1006], ["Er", "2e", 0.3112, 0.25, 0.4797], ["Er", "2e", 0.3124, 0.25, 0.7793], ["Er", "2e", 0.3758, 0.25, 0.0701], ["Er", "2e", 0.6699, 0.25, 0.7183], ["Er", "2e", 0.9515, 0.25, 0.3852], ["S", "2e", 0.1328, 0.25, 0.969], ["S", "2e", 0.1815, 0.25, 0.3187], ["S", "2e", 0.2309, 0.25, 0.6273], ["S", "2e", 0.4477, 0.25, 0.9247], ["S", "2e", 0.4928, 0.25, 0.2322], ["S", "2e", 0.5485, 0.25, 0.5759], ["S", "2e", 0.7898, 0.25, 0.8681], ["S", "2e", 0.8624, 0.25, 0.2174], ["S", "2e", 0.8844, 0.25, 0.5323]], "relaxed_in": "r²SCAN", "starting_structure": "a measured one from the Crystallography Open Database"}, "values": {"band_gap_by_PBE0_in_eV": 3.0}, "notes_on_the_results": {"notes": ["Band gap (PBE0): 3.00 eV, direct, at Γ. r²SCAN's own gap is 1.81 eV, and direct."]}, "run_times": {"this_calculation": ["PBE0 single point with band energies (30 atoms, 18 k-points, bands at 3 k-points): 3.6 min on 32 vCPUs (AMD EPYC)."]}}